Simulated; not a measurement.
{"conductor": "MoSi2 (C11b)", "space_group": "I4/mmm (139)", "shape": "a free-standing (001) film with both faces ending in Si that, as cut, lies 1.29 Å above the next layer, of Mo", "atoms_in_the_bare_cut's_repeat": "Mo2Si4", "nominal_thickness_nm_at_r²SCAN's_lattice": 0.78, "series": ["The (001) films of MoSi2 (C11b) with both faces ending in Si that, as cut, lies 1.29 Å above the next layer, of Mo", "Conductors' bare films of about 0.7 nm in thickness"], "about": "The ballistic conductance counts the channels that are open along the current, with the atoms at rest. It's the most that this perfect periodic structure could pass, with ideal contacts, and isn't a resistivity: a real line conducts far less once it's longer than a mean free path, and roughness can scatter its surface's states most.", "method": "Plane-wave PAW DFT in VASP, in r²SCAN, PBEsol, RPBE and PBEsol+SOC, at 450 eV, with the datasets Si and Mo_pv, about 15 Å of vacuum and no dipole correction. The structure is r²SCAN's, and in PBEsol and RPBE it's scaled evenly to that method's own bulk volume, without being relaxed again. PBEsol+SOC adds spin–orbit coupling to PBEsol's converged potential, without further self-consistency. The self-consistent run, which gives the work function, has a Gaussian smearing of 0.06 eV, and k-points that span 60 Å or more. In its fixed potential we took the bands and their slopes at 357 k-points in r²SCAN, on a mesh that is 2 times as fine near the Fermi level. Our own script then continued each level linearly across its cell of that mesh, found the chemical potential at 300 K, and averaged the number of open channels over the electrons' energies. The bulk's values are calculated likewise, along the same direction. The nominal thickness is that of a layer that holds the conductor's atoms at the bulk's mean volume for an atom. The excess energy is at 0 K, over as much of the bulk crystal as its atoms make. 1 fΩ m² is 10⁻¹⁵ Ω m², and one quantum is 77.5 µS.", "structure_found_by": "It's a flat cut through the crystal. It keeps r²SCAN's bulk lattice along its plane, in the shortest repeat. PBEsol relaxed all its atoms, both as cut and from a shaken start with no symmetry. The shaken one ended no lower, to within 4 meV, so r²SCAN then relaxed the other. Longer repeats and other packings weren't searched, so it needn't be the lowest form, and a real film might reconstruct or break up. r²SCAN's relaxation has 0.1 eV of smearing, and k-points that span 40 Å or more. With those it also tried a start with parallel moments and one with mixed signs. No moment of 0.1 μB stayed that lowers the cell by 3 meV, so the final runs start with no spin.", "tests": "Our sums gave free electrons' exact conductance within 1% in one, two and three dimensions, but they can miscount at a node or a small gap, usually upwards, unless the mesh there is very fine. Several metals' bulk conductances are within about 1% of those that a second code, our DFT code, gave by another method, and CoSi's and CuAl2's within 3%. A finer mesh moved most tested bulks' by at most about 1%. In seven films, of Cu, Ru, Mo, NiAl, MoP, CoSi and NbAs, a cutoff of 600 eV, 5 Å more vacuum, denser k-points or a finer mesh for the bands moved r²SCAN's conductance by at most 1.1%, its excess energy by 0.4% and its work function by 0.03 eV (0.7%). ", "lab_check": "The conductance hasn't been checked against measurements. The work functions missed our check, on 24 clean faces of ten elements, in films of 1.5 nm or more, against Derry, Kern and Worth's recommended values (as arXiv:1902.07811 quotes them). On average r²SCAN's were 0.28 eV (5.9%) off, PBEsol's 0.20 eV (4.2%) and RPBE's 0.41 eV (8.7%), mostly too low, where our mark was 5%. Their changes between faces were 38 to 43% off, against a mark of 35%, though about 89% had the right sign.", "doubts": ["Some of these results are doubtful; see the notes after them."], "results": {"r²SCAN": {"ballistic_conductance_along": {"[010]": {"in_quanta_of_2e2_over_h_per_nm_of_width": 3.21, "per_area_of_the_cross_section_per_fOhm_m2": 0.318, "the_bulk's_per_fOhm_m2": 0.108, "over_the_bulk's": 2.94, "quanta_with_the_chemical_potential_shifted_by_eV": {"-0.2": 8.06, "-0.1": 5.0, "+0.1": 3.76, "+0.2": 5.19}, "conductivity_over_the_bulk's_if_all_states_had_one_lifetime": 2.28}, "[110]": {"in_quanta_of_2e2_over_h_per_nm_of_width": 3.27, "per_area_of_the_cross_section_per_fOhm_m2": 0.324, "the_bulk's_per_fOhm_m2": 0.113, "over_the_bulk's": 2.88, "quanta_with_the_chemical_potential_shifted_by_eV": {"-0.2": 7.82, "-0.1": 4.74, "+0.1": 3.88, "+0.2": 5.14}, "conductivity_over_the_bulk's_if_all_states_had_one_lifetime": 2.28}}, "density_of_states_at_the_chemical_potential_per_eV_and_atom_of_the_conductor": 0.289, "the_bulk's_density_of_states": 0.0679, "work_function_eV": 4.59, "excess_energy_eV_per_atom": 0.515, "excess_energy_per_nominal_surface_J_m2": 2.41}, "PBEsol": {"lengths_scaled_by": 0.9975, "ballistic_conductance_along": {"[010]": {"in_quanta_of_2e2_over_h_per_nm_of_width": 4.19, "per_area_of_the_cross_section_per_fOhm_m2": 0.416, "the_bulk's_per_fOhm_m2": 0.118, "over_the_bulk's": 3.53, "quanta_with_the_chemical_potential_shifted_by_eV": {"-0.2": 8.07, "-0.1": 5.61, "+0.1": 6.36, "+0.2": 7.36}, "conductivity_over_the_bulk's_if_all_states_had_one_lifetime": 2.62}, "[110]": {"in_quanta_of_2e2_over_h_per_nm_of_width": 4.15, "per_area_of_the_cross_section_per_fOhm_m2": 0.412, "the_bulk's_per_fOhm_m2": 0.122, "over_the_bulk's": 3.39, "quanta_with_the_chemical_potential_shifted_by_eV": {"-0.2": 8.04, "-0.1": 5.38, "+0.1": 6.07, "+0.2": 6.8}, "conductivity_over_the_bulk's_if_all_states_had_one_lifetime": 2.62}}, "density_of_states_at_the_chemical_potential_per_eV_and_atom_of_the_conductor": 0.41, "the_bulk's_density_of_states": 0.0801, "work_function_eV": 4.48, "excess_energy_eV_per_atom": 0.548, "excess_energy_per_nominal_surface_J_m2": 2.58}, "RPBE": {"lengths_scaled_by": 1.0085, "ballistic_conductance_along": {"[010]": {"in_quanta_of_2e2_over_h_per_nm_of_width": 3.46, "per_area_of_the_cross_section_per_fOhm_m2": 0.34, "the_bulk's_per_fOhm_m2": 0.112, "over_the_bulk's": 3.05, "quanta_with_the_chemical_potential_shifted_by_eV": {"-0.2": 7.94, "-0.1": 5.41, "+0.1": 5.6, "+0.2": 7.06}, "conductivity_over_the_bulk's_if_all_states_had_one_lifetime": 2.29}, "[110]": {"in_quanta_of_2e2_over_h_per_nm_of_width": 3.51, "per_area_of_the_cross_section_per_fOhm_m2": 0.345, "the_bulk's_per_fOhm_m2": 0.116, "over_the_bulk's": 2.98, "quanta_with_the_chemical_potential_shifted_by_eV": {"-0.2": 7.83, "-0.1": 5.27, "+0.1": 5.4, "+0.2": 6.54}, "conductivity_over_the_bulk's_if_all_states_had_one_lifetime": 2.29}}, "density_of_states_at_the_chemical_potential_per_eV_and_atom_of_the_conductor": 0.371, "the_bulk's_density_of_states": 0.0802, "work_function_eV": 4.4, "excess_energy_eV_per_atom": 0.461, "excess_energy_per_nominal_surface_J_m2": 2.12}, "PBEsol+SOC": {"lengths_scaled_by": 0.9975, "ballistic_conductance_along": {"[010]": {"in_quanta_of_2e2_over_h_per_nm_of_width": 3.79, "per_area_of_the_cross_section_per_fOhm_m2": 0.377, "the_bulk's_per_fOhm_m2": 0.117, "over_the_bulk's": 3.22, "quanta_with_the_chemical_potential_shifted_by_eV": {"-0.2": 7.64, "-0.1": 5.21, "+0.1": 6.15, "+0.2": 7.15}, "conductivity_over_the_bulk's_if_all_states_had_one_lifetime": 2.34}, "[110]": {"in_quanta_of_2e2_over_h_per_nm_of_width": 3.76, "per_area_of_the_cross_section_per_fOhm_m2": 0.374, "the_bulk's_per_fOhm_m2": 0.121, "over_the_bulk's": 3.09, "quanta_with_the_chemical_potential_shifted_by_eV": {"-0.2": 7.56, "-0.1": 5.02, "+0.1": 5.93, "+0.2": 6.67}, "conductivity_over_the_bulk's_if_all_states_had_one_lifetime": 2.34}}, "density_of_states_at_the_chemical_potential_per_eV_and_atom_of_the_conductor": 0.404, "the_bulk's_density_of_states": 0.08}}, "agreement_on_the_conductance_per_area": {"[010]": {"range_across_methods_as_percent_of_their_mean": 27, "it_is": "above the bulk's in every method"}, "[110]": {"range_across_methods_as_percent_of_their_mean": 24, "it_is": "above the bulk's in every method"}}, "inside_the_film": {"about": "In r²SCAN. The shares of the conductance along [010] weigh each state by its projections on the atoms' spheres, which favour d orbitals.", "layers": 6, "spacings_of_the_top_layers_in_the_bulk_and_here_A": [[1.288, 1.203], [1.288, 1.297], [1.334, 1.253]], "percent_of_the_conductance_by_layer_from_the_top": [["Si", 11.9], ["Mo", 37.0], ["Si", 1.1], ["Si", 1.1], ["Mo", 37.0], ["Si", 11.9]]}, "structure_in_r²SCAN": {"repeat_A": [[3.2033, 0.0, 0.0], [0.0, 3.2033, 0.0]], "currents'_directions": {"[010]": [1.0, 0.0, 0.0], "[110]": [0.707, -0.707, 0.0]}, "atoms_A": [["Si", 1.602, 1.602, 7.624], ["Mo", 0.0, 0.0, 8.827], ["Si", 1.602, 1.602, 10.123], ["Si", 0.0, 0.0, 11.377], ["Mo", 1.602, 1.602, 12.673], ["Si", 0.0, 0.0, 13.876]]}, "notes_on_the_results": {"doubts": ["In r²SCAN, PBEsol, RPBE and PBEsol+SOC the conductance changes by over half within 0.1 eV of the chemical potential, so a small error in the levels would move it much."]}, "run_times": ["r²SCAN relaxation of a bulk crystal, in VASP, 2 runs (3 atoms): 66 to 120 s each on 16 vCPUs (AMD EPYC).", "r²SCAN bands of a bulk crystal, in VASP (3 atoms): 1,870 s on 32 vCPUs (AMD EPYC).", "PBEsol relaxation of a bulk crystal, in VASP, 2 runs (3 atoms): 22 to 82 s each on 16 vCPUs (AMD EPYC).", "PBEsol bands of a bulk crystal, in VASP (3 atoms): 636 s on 32 vCPUs (AMD EPYC).", "RPBE relaxation of a bulk crystal, in VASP, 2 runs (3 atoms): 21 to 88 s each on 16 vCPUs (AMD EPYC).", "RPBE bands of a bulk crystal, in VASP (3 atoms): 575 s on 32 vCPUs (AMD EPYC).", "PBEsol bands with spin–orbit coupling of a bulk crystal, in VASP (3 atoms): 6,465 s on 32 vCPUs (AMD EPYC).", "PBEsol relaxation of a film, in VASP, 2 runs (6 atoms): 41 to 148 s each on 16 vCPUs (AMD EPYC).", "r²SCAN relaxation of a film, in VASP (6 atoms): 68 s on 16 vCPUs (AMD EPYC).", "r²SCAN single point of a film, in VASP, 2 runs (6 atoms): 222 to 242 s each on 16 vCPUs (Intel Xeon).", "r²SCAN bands of a film, in VASP (6 atoms): 638 s on 16 vCPUs (Intel Xeon).", "r²SCAN single point of a bulk crystal, in VASP (3 atoms): 104 s on 16 vCPUs (Intel Xeon).", "PBEsol bands of a film, in VASP (6 atoms): 238 s on 16 vCPUs (AMD EPYC).", "PBEsol single point of a bulk crystal, in VASP (3 atoms): 59 s on 16 vCPUs (Intel Xeon).", "RPBE bands of a film, in VASP (6 atoms): 397 s on 16 vCPUs (AMD EPYC).", "RPBE single point of a bulk crystal, in VASP (3 atoms): 60 s on 16 vCPUs (Intel Xeon).", "PBEsol bands with spin–orbit coupling of a film, in VASP (6 atoms): 923 s on 16 vCPUs (AMD EPYC)."]}